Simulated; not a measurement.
{"formula": "Sc2In4O9", "space_group": "P-3c1", "property": "point defect", "of": {"defect": "interstitial In"}, "method": {"name": "DD-RSH-CAM supercell at one k-point, with the atoms held where r²SCAN left them after a search in PBEsol, and corrected for its size", "program": "VASP 6.6.1, with our DFT code for the band gap and the permittivities, and pydefect 0.10.1 for the correction", "known_error": "This sort of defect wasn't checked systematically, but donors' levels deeper than 0.1 eV were 0.4 eV from measured ones on average, and anion vacancies' 0.2 eV."}, "notes": ["Charges from +3 to +1 were calculated, in a supercell of 120 atoms whose images lie 10.9 Å apart. There, at one mean-value k-point, away from Γ, VASP relaxed eight defect structures with PBEsol, and then, with r²SCAN, the best at each charge that the defect held. A relaxation stops, often at its first step in the second functional, once it is predicted to gain under 4 meV more in the first or 8 meV in the second, and that gain is counted. One that runs out of steps may have up to 50 meV left. The size correction (after Kumagai and Oba) uses a static permittivity of 13.3 to 15.8 by axis.", "Only its likeliest places were calculated, so a lower one may have been missed.", "The remaining notes are on the crystal's structure and ground state.", "The gap in r²SCAN is typically 20 to 30% too narrow, by our tests."], "caution": "Some of these results are doubtful; see the notes after them.", "structure": {"cell": {"a": 5.441, "c": 14.524}, "sites": [["Sc", "4c", 0, 0, 0.1448], ["In", "4d", "1/3", "2/3", 0.0233], ["In", "4d", "1/3", "2/3", 0.3096], ["O", "6f", 0.2903, 0, 0.25], ["O", "12g", 0.0359, 0.3604, 0.9161]], "relaxed_in": "r²SCAN", "starting_structure": "a calculated one from the Alexandria database"}, "values": {"stable_charges": null, "transition_levels": null}, "ground_state": {"method": "r²SCAN", "program": "our DFT code", "energy_above_hull_meV_per_atom": 41, "magnetic_order": "none"}, "notes_on_the_results": {"notes": ["VASP then ran DD-RSH-CAM on three of the defect's structures and on the perfect cell, with the atoms held. Those are the states that were stable in r²SCAN or might become so, and the hybrid hasn't tested any other charge. The valence-band top is the perfect cell's highest level, moved by r²SCAN's step from its k-point to the true top, and the gap of 5.1 eV is DD-RSH-CAM's by our DFT code. DD-RSH-CAM's share of exact exchange falls from 100% at short range to 23% at long range, which is the inverse of the crystal's electronic permittivity, and is half way between at 0.3 Å.", "Its levels in DD-RSH-CAM aren't settled, since at a charge of +2 a carrier has a wide orbital, which in so small a cell gains up to 0.4 eV too much by exchange with itself.", "Counting from the valence-band top, the study from r²SCAN's energies, in HSE06's gap of 4.0 eV, has (+3/+2) not settled; (+2/+1) not settled; (+1/0) not settled. Not all of that study's levels are settled.", "These further numbers aren't settled. By DD-RSH-CAM's own states, at +3, +2 and +1, (+3/+2) lies 0.54 eV below the conduction-band bottom. The energy of an electron in a wide orbital depends on the cell. At its one k-point, the perfect crystal's lowest empty level lies 0.64 eV above the conduction-band bottom, and the electron gains up to 0.36 eV by exchange with itself."]}, "run_times": {"this_property": ["Our DFT code, r²SCAN DFPT permittivity and Born charges with their ground state (30 atoms, 36 k-points, further k-points of its own for the field's response): 37 s on 16 vCPUs (AMD EPYC).", "Our DFT code, RPA@r²SCAN dielectric matrix at one q-point with its ground state (30 atoms, 4 k-points, 1,553 empty bands, 150 eV screening cutoff): 59 s on 16 vCPUs (AMD EPYC).", "Our DFT code, DD-RSH-CAM single point (30 atoms, 36 k-points): 61 s on 16 vCPUs (Intel Xeon 6975P-C).", "Our DFT code, DD-RSH-CAM's screened stand-in single point with band energies (30 atoms, 36 k-points, bands at 2 k-points): 2.9 min on 16 vCPUs (Intel Xeon).", "Our DFT code, r²SCAN single point (30 atoms, 36 k-points): 14 s on 4 vCPUs (Intel Xeon).", "Our DFT code, HSE06 single point with band energies (30 atoms, 36 k-points, bands at 2 k-points): 3.5 min on 16 vCPUs (Intel Xeon).", "Our DFT code, r²SCAN single point with band energies (30 atoms, 54 k-points, bands at 4 k-points): 11 s on 4 vCPUs (Intel Xeon 6975P-C).", "Our DFT code, r²SCAN DFPT Γ-point phonons, permittivity and Born charges with their ground state (30 atoms, 36 k-points, further k-points of its own for the field's response): 2.0 min on 16 vCPUs (Intel Xeon).", "pydefect, finite-size charge corrections, 18 runs: 2 to 4 s each on 4 vCPUs (AMD EPYC), summing to 49 s.", "Its runs, timed or not, include those on the perfect crystal, and the semilocal search for the defect's structures."]}}